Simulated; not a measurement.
{"formula": "CuAl2(SeO3)4", "space_group": "P2_1/c", "property": "one free layer's structure and bands, and the energy to peel it off the crystal", "method": {"name": "r²SCAN+rVV10, with HSE06 for the gap that is marked so", "program": "dft", "known_error": "Layers with moments or a Hubbard U are all but untested against measurement, and in our tests of r²SCAN+rVV10 on others its exfoliation energies lay within the wide scatter of measurements for three crystals and 35% under the one measurement for a fourth, the gaps of 11 monolayers were on average a fifth narrower than tunnelling spectra give on a substrate (which itself narrows them), and the ionisation energies of three dichalcogenides were within 0.15 eV of the usual values on a substrate, so that with the narrow gaps their affinities came out 0.4 to 0.6 eV too large, while wide-gap BN's ionisation energy was 1.5 eV too small. Those tests were all without HSE06."}, "notes": ["X lies along the layer's a, and Y along its b.", "The layer's values leave out spin–orbit coupling.", "The free layer keeps the order of spins that it has within the crystal, and no other was tried.", "The shortest contact between the crystal's layers is Se–O.", "The layer was relaxed with about 14 Å of vacuum between its images, keeping its symmetry, and wasn't tested for distortions or unstable vibrations. Its cell is converged to about 0.3% by its stress, with any steps made between relaxations in fixed cells.", "The space group and the ground state are the bulk crystal's, as are the sizes of the errors in the later notes, though their warnings about the method hold for the layer too.", "The remaining notes are on the crystal's structure and ground state.", "r²SCAN binds monovalent Cu in oxides too weakly against divalent Cu and the metal, by about 0.1 eV for each Cu atom in our test against measurement. So it makes Cu₂O unstable against CuO and Cu, though the real one is stable.", "Without a U, the gap in r²SCAN+rVV10 of a compound with moments on an open d shell can be several times too narrow.", "r²SCAN+rVV10 can choose the wrong magnetic order, or give one to a crystal that really has none."], "caution": "Some of these results are doubtful; see the notes after them.", "values": {"exfoliation_energy_meV_per_Å2": 19.7, "exfoliation_energy_meV_per_atom": 34, "layer_band_gap_eV": 1.96, "layer_gap_is_direct": null, "layer_least_direct_gap_eV": 1.99, "layer_least_direct_gap_at": "Γ", "layer_band_gap_hse06_eV": 4.25, "layer_ionisation_energy_eV": 6.22, "layer_electron_affinity_eV": 4.26, "layer_magnetic_order": "antiferromagnetic", "layer_thickness_between_outermost_nuclei_Å": 5.43, "layer_strain_when_freed_percent": {"least": 0.3, "greatest": 0.6}, "layer_spacing_in_the_crystal_Å": 7.51, "shortest_contact_between_layers_Å": 2.95}, "structure": {"free_layer": {"layer_group_in_its_standard_setting": "p2_1/b11", "cell": {"a": 4.514, "b": 14.749, "gamma": 90.0}, "columns": ["element", "x", "y", "height_Å", "moment_within_its_sphere_μB"], "atoms": [["Cu", 0.0, 0.0, 0.0, 0.69], ["Cu", 0.5, 0.5, 0.0, -0.69], ["Al", 0.5981, 0.8086, -1.156, 0.0], ["Al", 0.9019, 0.3086, -1.156, 0.0], ["Al", 0.0981, 0.6914, 1.156, 0.0], ["Al", 0.4019, 0.1914, 1.156, 0.0], ["Se", 0.0836, 0.9219, -2.715, 0.0], ["Se", 0.4164, 0.4219, -2.715, 0.0], ["Se", 0.126, 0.6525, -1.614, 0.0], ["Se", 0.374, 0.1525, -1.614, 0.0], ["Se", 0.626, 0.8475, 1.614, 0.0], ["Se", 0.874, 0.3475, 1.614, 0.0], ["Se", 0.5836, 0.5781, 2.715, 0.0], ["Se", 0.9164, 0.0781, 2.715, 0.0], ["O", 0.6812, 0.3406, -2.624, 0.0], ["O", 0.8188, 0.8406, -2.624, 0.0], ["O", 0.1003, 0.2203, -2.121, 0.0], ["O", 0.3997, 0.7203, -2.121, 0.0], ["O", 0.5701, 0.5133, -1.94, -0.07], ["O", 0.9299, 0.0133, -1.94, 0.07], ["O", 0.1883, 0.3963, -1.417, 0.0], ["O", 0.3117, 0.8963, -1.417, 0.0], ["O", 0.5911, 0.2229, -0.601, 0.01], ["O", 0.9089, 0.7229, -0.601, -0.01], ["O", 0.2358, 0.1086, -0.128, 0.05], ["O", 0.2642, 0.6086, -0.128, -0.05], ["O", 0.7358, 0.3914, 0.128, -0.05], ["O", 0.7642, 0.8914, 0.128, 0.05], ["O", 0.0911, 0.2771, 0.601, -0.01], ["O", 0.4089, 0.7771, 0.601, 0.01], ["O", 0.6883, 0.1037, 1.417, 0.0], ["O", 0.8117, 0.6037, 1.417, 0.0], ["O", 0.0701, 0.9867, 1.94, 0.07], ["O", 0.4299, 0.4867, 1.94, -0.07], ["O", 0.6003, 0.2797, 2.121, 0.0], ["O", 0.8997, 0.7797, 2.121, 0.0], ["O", 0.1812, 0.1594, 2.624, 0.0], ["O", 0.3188, 0.6594, 2.624, 0.0]], "relaxed_in": "r²SCAN+rVV10"}, "bulk_crystal": {"cell": {"a": 16.631, "b": 4.501, "c": 14.659, "beta": 115.49}, "sites": [["Cu", "2a", 0, 0, 0], ["Cu", "2b", 0.5, 0, 0], ["Al", "4e", 0.0771, 0.0866, 0.728], ["Al", "4e", 0.4215, 0.6077, 0.1537], ["Se", "4e", 0.1075, 0.6115, 0.9012], ["Se", "4e", 0.1812, 0.5742, 0.6643], ["Se", "4e", 0.3184, 0.1, 0.9886], ["Se", "4e", 0.3935, 0.1355, 0.2977], ["O", "4e", 0.0089, 0.744, 0.3962], ["O", "4e", 0.0398, 0.1081, 0.2981], ["O", "4e", 0.0946, 0.6958, 0.1472], ["O", "4e", 0.1285, 0.0819, 0.0475], ["O", "4e", 0.1414, 0.6187, 0.3472], ["O", "4e", 0.1745, 0.1886, 0.2446], ["O", "4e", 0.3224, 0.6768, 0.5703], ["O", "4e", 0.3572, 0.0931, 0.7111], ["O", "4e", 0.3694, 0.5573, 0.4213], ["O", "4e", 0.4074, 0.1846, 0.5598], ["O", "4e", 0.4589, 0.5822, 0.7568], ["O", "4e", 0.4934, 0.2242, 0.8871]], "relaxed_in": "r²SCAN+rVV10", "starting_structure": "a guess, made by putting other elements into another crystal's structure, and relaxing or resizing it with learned potentials"}}, "ground_state": {"method": "r²SCAN+rVV10", "program": "dft", "energy_above_hull_meV_per_atom": 5, "magnetic_order": "antiferromagnetic", "kind_of_order_is_decided_in_this_method": false}, "notes_on_the_results": {"notes": ["The layer's gap comes out indirect, with its valence top at S and its conduction bottom at Y, but by under 0.1 eV, too little for the method to settle.", "In HSE06, by the DFT code, at the same positions and without spin–orbit coupling, the layer's gap is 4.25 eV. The crystal's gap in HSE06 is 4.03 eV.", "The remaining notes are on the crystal's structure and ground state.", "The magnetic order is undecided, since the lowest states are too close to rank with confidence.", "The gap depends on the order: in r²SCAN+rVV10 and on the same k-points, another state, with a net moment of 1.0 μB per formula unit, has a gap that is 0.15 eV narrower."]}, "run_times": {"this_property": ["r²SCAN+rVV10 single point, 15 runs (spin-polarised): from 31 s (38 atoms, 10 k-points, cell with vacuum) to 3.1 min (76 atoms, 20 k-points) on 16 vCPUs (Intel Xeon), summing to 26 min.", "r²SCAN+rVV10 relaxation in a fixed cell, 10 runs (38 atoms, 10 k-points, spin-polarised, cell with vacuum): from 55 s to 2.2 min (both of those: 6 steps) on 16 vCPUs (Intel Xeon), summing to 14 min.", "r²SCAN+rVV10 single point with band energies, 2 runs (38 atoms, 10 k-points, spin-polarised, cell with vacuum): 2.9 min (bands at 74 k-points) and 4.5 min (bands at 103 k-points) on 16 vCPUs (Intel Xeon).", "HSE06 single point with band energies, 2 runs (4 k-points, spin-polarised): 1.7 min (38 atoms, bands at 3 k-points, cell with vacuum) and 2.9 min (76 atoms, bands at 2 k-points) on 32 vCPUs (Intel Xeon).", "Together these used 15 vCPU-hours."]}}